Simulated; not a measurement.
{"formula": "NiZn3", "space_group": "Pm-3m", "property": "Bader charges", "method": {"name": "r²SCAN, with Bader's analysis of the density", "program": "our DFT code", "known_error": "In our tests on over 100 crystals, our DFT code's and VASP's mean charges of an element differed by 0.01 e in the median, and by about 0.3 e at most, in perchlorates, where our DFT code's match a calculation with all the electrons."}, "notes": ["A Bader charge is not an oxidation state: in a salt it's usually smaller, and in an alloy it also counts how the atoms share the space.", "Our own script averages the atoms' charges, and gives any maximum of the density on a bond between two like atoms of a non-metal or metalloid to those atoms.", "Electrons between the atoms, as in an electride, count as an atom's unless the density has a maximum there."], "values": {"mean_charges_e": {"Ni": -0.29, "Zn": 0.1}, "mean_basin_volumes_Å3": {"Ni": 13.0, "Zn": 12.4}}, "structure": {"cell": {"a": 3.69}, "sites": [["Ni", "1a", 0, 0, 0], ["Zn", "3c", 0, 0.5, 0.5]], "relaxed_in": "r²SCAN", "starting_structure": "a calculated one from the Alexandria database"}, "ground_state": {"method": "r²SCAN", "program": "our DFT code", "energy_above_hull_meV_per_atom": 43, "magnetic_order": "none"}, "notes_on_the_results": {"notes": ["The remaining notes are on the crystal's structure and ground state.", "Another structure of this formula, one from the Materials Project in space group I4/mmm, lies 10 meV per atom below the crystal."]}, "run_times": {"this_property": ["Our DFT code, r²SCAN single point with Bader charges (4 atoms, 4,394 k-points): 10 s on 4 vCPUs (AMD EPYC)."]}}